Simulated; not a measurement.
{"title": "H₂(g) + C₂H₅* → H* + C₂H₆(g), at a surface Al atom on otherwise H-covered AlN(0001)", "sort": "exchange with a surface group", "process": "epitaxy on AlN from the vapour, or its doping, pretreatment or contamination", "equation": "H₂(g) + C₂H₅* → H* + C₂H₆(g)", "surface": "H-covered AlN(0001): the face that ends in Al. Three top atoms in four bear H, except at the reacting site. The site is two neighbouring top atoms (Al and Al), of which the first bears C₂H₅ and the second H. The step takes place at the first of those two atoms. In the equation, * marks a group on the surface.", "molecules": ["hydrogen"], "series": [{"series": "exchange with a surface group, as the reaction changes (crystal: AlN; face: (0001); cover of the other sites: H; other atom's group: H; at a surface Al atom, with one top atom in four uncovered)", "what_changes": "the reaction", "here": "H₂(g) + C₂H₅* → H* + C₂H₆(g)"}, {"series": "exchange with a surface group, as the crystal changes (reaction: H₂(g) + C₂H₅* → H* + C₂H₆(g); face: (0001); cover of the other sites: H; other atom's group: H)", "what_changes": "the crystal", "here": "AlN, at a surface Al atom, with one top atom in four uncovered"}], "method": {"slab": "The slab has 8 atomic layers, and was built at the bulk's r²SCAN+rVV10 lattice constants. Its lowest two layers are held, as is the underside's ending of H on three dangling bonds in four and BF₃ on the fourth. The top's reconstruction and cover were chosen, and weren't tested against others. For this record DFT relaxed all but the 45 held atoms of the slab's 132 (Al₄₈B₃C₂H₂₂N₄₈F₉), in a periodic cell of 10.75 by 10.75 Å at 120° (1.00 nm²) that is 27.5 Å high.", "dft": "Plane-wave PAW DFT in our DFT code, with a cutoff of 570 eV (around which the plane waves fade out), a 2×2 mesh of k-points shifted from Γ by 0.5 and 0.5 of a step, Gaussian smearing of 0.02 eV and a dipole correction. Each gas is one molecule in a box, at the same cutoff. Structures were converged on r²SCAN+rVV10's own forces, to 0.03 eV/Å unless a doubt says otherwise, by our optimiser, in which a learned potential only chooses the next point. Each energy is then a single point with a search for lower electronic states, magnetic ones included. The values in HSE06-D3(BJ), rev-vdW-DF2, RPBE and ωB97M-V are such single points on r²SCAN+rVV10's structures, and not those methods' own minima or saddles. RPBE has no dispersion term, so can put a state that dispersion binds, as it does a large adsorbed molecule, far too high.", "search": "Paths were searched with the potential PET-MAD (PET-MAD-S 1.6, learned from r²SCAN without spin), with D3(BJ) added. From 2 choices of reacting atoms it relaxed 101 poses with the bonds half made, tried to climb from 7 of them to saddles, and drove the bonds from 10 other starts, and found 17 paths, repeats included. A first search, which drew the gas to the group's own site, gave a higher path. This one drew it to the bare atoms beside that site. 2 of the lowest paths were then tried in DFT. The record gives one that runs downhill from the gas if there is one, and otherwise the lowest, preferring those without side reactions. Each saddle has a negative curvature in DFT, and was followed down on both sides. A lower path, or another reaction altogether, may exist. Any barrier between the gas and the path's start wasn't searched for in DFT.", "zero_point_terms": "They are harmonic, from the vibrations of 16 atoms at and around the reacting bonds, with all the others held. Each is for r²SCAN+rVV10's own states, and needn't suit a method whose value is between others.", "warnings": "The optimiser's points go through the program's interface for dynamics, which can warn of a trajectory's energy whenever the search jumps to an unrelated structure. A real change of electronic state at a given structure shows against its single point, and is then listed as a doubt."}, "known_errors": ["This sort of step hasn't been checked against measurements. Where 17 of our saddles' energies from the gas were set against experiments, mostly for small molecules on silicon and metals, r²SCAN+rVV10 was off by 0.38 eV on average (70% of their mean size), and too low in 16. On the same structures the error was 0.30 eV (55%) in rev-vdW-DF2, 0.28 eV (51%) in RPBE.", "In 94 random steps of this kind, a second search with two to four times the tries found a path more than 0.1 eV lower, or one with no barrier, in 6, where barriers averaged 1.0 eV. Six slower ones hadn't ended, and neither search can find a mechanism that wasn't among its routes.", "On our structures, mostly of non-metals, VASP's single points repeated 133 of r²SCAN+rVV10's barriers to 0.008 eV on average (1% of their mean size), and 159 reaction energies to 0.012 eV (1%). A finer k-mesh moved such values by under 0.01 eV on average (under 1%), and by 0.17 eV at most.", "Energies are electronic ones, extrapolated to no smearing, with no zero-point, thermal or entropy terms and no spin–orbit coupling. They hold for this slab and coverage, and the slab's size wasn't varied for this case."], "doubts": ["Some of these results are doubtful; see the notes after them."], "reacting_bonds": {"site_and_mechanism": "the molecule's H atom bonds to the surface group's C atom, and the rest of the molecule stays on the surface", "bonds_to_form": ["H134–C126"], "bonds_to_break": ["H133–H134", "Al6–C126"], "pairs_that_the_search_drew_together": ["H133–Al1"]}, "outcome": "One saddle was found on the path. After that the atoms had to be dragged into the product's bonding, and fell out of it when they were let go, so the path's end is no minimum.", "values": [{"quantity": "barrier", "definition": "The energy of the saddle less that of the adsorbed complex. The path itself starts 0.43 eV above the latter, and no barrier between those two was calculated.", "eV": {"r²SCAN+rVV10": 0.9, "HSE06-D3(BJ)": 0.92, "rev-vdW-DF2": 0.83, "RPBE": 0.69, "ωB97M-V": 1.1}, "agreement": "The slab's 4 methods with dispersion span 0.27 eV, or 30% of r²SCAN+rVV10's value.", "zero_point_term_to_add_eV": {"r²SCAN+rVV10": 0.02}}, {"quantity": "saddle's energy from the gas", "definition": "The energy of the saddle less that of the reactants apart. It's negative where the saddle lies below the gas's level.", "eV": {"r²SCAN+rVV10": 0.5, "HSE06-D3(BJ)": 0.5, "rev-vdW-DF2": 0.51, "RPBE": 0.58, "ωB97M-V": 0.69}, "agreement": "The slab's 4 methods with dispersion agree on the sign, and span 0.19 eV, or 38% of r²SCAN+rVV10's value. RPBE, without dispersion, has the same sign as r²SCAN+rVV10.", "zero_point_term_to_add_eV": {"r²SCAN+rVV10": 0.14}}, {"quantity": "adsorption energy", "definition": "The energy of the adsorbed complex less that of the reactants apart. It's negative where the gas binds, before it reacts. Only places near the reacting sites were searched.", "eV": {"r²SCAN+rVV10": -0.4, "HSE06-D3(BJ)": -0.42, "rev-vdW-DF2": -0.32, "RPBE": -0.11, "ωB97M-V": -0.41}, "agreement": "The slab's 4 methods with dispersion agree on the sign, and span 0.10 eV, or 25% of r²SCAN+rVV10's value. RPBE, without dispersion, has the same sign as r²SCAN+rVV10.", "zero_point_term_to_add_eV": {"r²SCAN+rVV10": 0.12}}, {"quantity": "reaction energy", "definition": "The energy of the products apart less that of the reactants apart. It's negative where the step releases energy. The surface after was relaxed from this path's end, and may not be in its lowest form.", "eV": {"r²SCAN+rVV10": 0.31, "HSE06-D3(BJ)": 0.33, "rev-vdW-DF2": 0.23, "RPBE": -0.37, "ωB97M-V": 0.33}, "agreement": "The slab's 4 methods with dispersion agree on the sign, and span 0.10 eV, or 32% of r²SCAN+rVV10's value. RPBE, without dispersion, has the opposite sign to r²SCAN+rVV10.", "zero_point_term_to_add_eV": {"r²SCAN+rVV10": 0.19}}, {"quantity": "reaction energy to the lowest product found", "definition": "The same equation's energy, to the lowest product of a separate search over sites and conformers, which a learned potential proposed and DFT relaxed. The only path that was found to it lay higher. This case's series take this value. Its route or site, before it relaxed: the product of the first search's path. In it Al6 is bonded to H133, N17, N16 and N20; H133 is bonded to Al6.", "eV": {"r²SCAN+rVV10": 0.15, "HSE06-D3(BJ)": 0.17, "rev-vdW-DF2": 0.08, "RPBE": -0.53, "ωB97M-V": 0.18}, "agreement": "The slab's 4 methods with dispersion agree on the sign, and span 0.10 eV, or 67% of r²SCAN+rVV10's value. RPBE, without dispersion, has the opposite sign to r²SCAN+rVV10."}], "rate_constants": {"about": "log₁₀ of rates in s⁻¹ over one saddle at one site, by harmonic transition-state theory. Each takes its method's energies, and r²SCAN+rVV10's quantum vibrations of the atoms that the zero-point terms cover, with those under 50 cm⁻¹ raised to that. The spread is that of the methods with dispersion. It isn't the whole error, since tunnelling, other paths, anharmonic motion and the other atoms' entropy are left out. None is given where a barrier is too low for the theory, or from a molecule that the method binds by under 3kT. They haven't been checked against measurements, and aren't rates of growth or etching.", "tables": [{"of": "From the gas over the saddle. It's for a free site and an ideal gas at 1 Torr, and holds while adsorbed molecules mostly desorb again. None is given where they would mostly fill the site.", "rates": [{"celsius": 1100, "log10_per_second": {"r²SCAN+rVV10": 2.1, "HSE06-D3(BJ)": 2.1, "rev-vdW-DF2": 2.0, "RPBE": 1.8, "ωB97M-V": 1.4}, "spread_in_decades": 0.7}, {"celsius": 1350, "log10_per_second": {"r²SCAN+rVV10": 2.5, "HSE06-D3(BJ)": 2.5, "rev-vdW-DF2": 2.4, "RPBE": 2.2, "ωB97M-V": 1.9}, "spread_in_decades": 0.6}, {"celsius": 1600, "log10_per_second": {"r²SCAN+rVV10": 2.7, "HSE06-D3(BJ)": 2.7, "rev-vdW-DF2": 2.7, "RPBE": 2.5, "ωB97M-V": 2.2}, "spread_in_decades": 0.5}]}]}, "notes": ["Where two minima follow each other on the path, the saddle between them wasn't located. They can differ in conformation or in bonding."], "states": {"about": "All of these are r²SCAN+rVV10's, unless a key names another method. An atom's number is its place in the cell, and a bonded neighbour is any atom within about 1.3 times the sum of the covalent radii, which at a saddle can be a mere contact. Energies count from the surface before the step, with any arriving gas far away. An imaginary wavenumber is from DFT's curvature along a direction that the optimiser's model gave, so its size is a lower limit. Stiff vibrations are the harmonic ones above 1300 cm⁻¹, of the atoms around the reacting bonds alone. A slab's gap and edges are those of the whole thin slab at its k-points, surface states and underside included, so they aren't the material's own. Those points omit Γ, so they can overstate even the slab's gap, and serve only to compare states. Where a molecule has no bound empty level, its LUMO is a state of its box. The dipole is the whole cell's, and is positive where its positive end is on top.", "in_order": [{"state": "the surface before the step", "is": "a minimum", "lengths_Å": {"Al6–C126": 1.99}, "bonded_neighbours_Å": {"Al1": "N16 1.85, N23 1.86, N13 1.86, C127 2.44", "Al6": "N17 1.91, N16 1.92, N20 1.94, C126 1.99", "C126": "H132 1.09, H131 1.09, C127 1.54, Al6 1.99"}, "bader_charges_e": {"Al1": 2.48, "Al6": 2.45, "C126": -0.67}, "gap_eV": {"r²SCAN+rVV10": 3.98, "HSE06-D3(BJ)": 4.8}, "band_edges_from_the_vacuum_eV": {"r²SCAN+rVV10": {"highest_filled": -7.32, "lowest_empty": -3.34}, "HSE06-D3(BJ)": {"highest_filled": -7.86, "lowest_empty": -3.07}}, "dipole_e_Å": 0.06}, {"state": "the arriving gas", "is": "a molecule of H₂", "lengths_Å": {"H133–H134": 0.74}, "stiff_vibrations_per_cm": [4431], "bonded_neighbours_Å": {"H133": "H134 0.74", "H134": "H133 0.74"}, "bader_charges_e": {"H133": 0.0, "H134": 0.0}, "homo_lumo_gap_eV": {"r²SCAN+rVV10": 10.91, "HSE06-D3(BJ)": 11.49}}, {"state": "the adsorbed complex", "is": "a minimum off the path, the lowest that was found with the gas whole, which may lie at another site", "energy_eV": -0.4, "lengths_Å": {"H133–H134": 0.76, "H134–Al1": 2.09, "H133–Al1": 2.09}, "bonded_neighbours_Å": {"Al1": "N13 1.84, N23 1.84, N16 1.84", "H133": "H134 0.76", "H134": "H133 0.76"}, "bader_charges_e": {"Al1": 2.48, "H133": 0.0, "H134": -0.02, "sum over the atoms from the gas": -0.02}, "gap_eV": {"r²SCAN+rVV10": 4.11, "HSE06-D3(BJ)": 4.93}, "dipole_e_Å": 0.19, "other_bonds_since_the_reactants": "Al10–C127 formed, and Al1–C127 parted"}, {"state": "the path's start", "is": "a minimum", "energy_eV": 0.03, "lengths_Å": {"H134–C126": 3.24, "H133–H134": 0.77, "Al6–C126": 1.97, "H133–Al1": 2.03}, "other_bonds_since_the_reactants": "Al1–C127 parted"}, {"state": "the saddle", "is": "a saddle", "energy_eV": 0.5, "lengths_Å": {"H134–C126": 1.71, "H133–H134": 0.9, "Al6–C126": 2.03, "H133–Al1": 1.77}, "angles_deg": {"H133–H134–C126": 159, "Al6–C126–H134": 73}, "imaginary_wavenumber_per_cm": 556, "bonded_neighbours_Å": {"Al1": "H133 1.77, N16 1.86, N13 1.86, N23 1.87", "Al6": "N16 1.89, N17 1.90, N20 1.93, C126 2.03", "C126": "H131 1.10, H132 1.11, C127 1.54, Al6 2.03", "H133": "H134 0.90, Al1 1.77", "H134": "H133 0.90"}, "bader_charges_e": {"Al1": 2.47, "Al6": 2.48, "C126": -0.72, "H133": -0.43, "H134": 0.23}, "gap_eV": {"r²SCAN+rVV10": 3.99, "HSE06-D3(BJ)": 4.74}, "dipole_e_Å": 0.05, "other_bonds_since_the_reactants": "Al1–C127 parted"}, {"state": "intermediate 1", "is": "a minimum", "energy_eV": -0.45, "lengths_Å": {"H134–C126": 1.11, "H133–H134": 2.05, "Al6–C126": 2.29, "H133–Al1": 1.59}, "bonded_neighbours_Å": {"Al1": "H133 1.59, N23 1.90, N13 1.91, N16 1.94", "Al6": "N16 1.85, N17 1.85, N20 1.87, C126 2.29", "C126": "H131 1.10, H132 1.10, H134 1.11, C127 1.53, Al6 2.29", "H133": "Al1 1.59", "H134": "C126 1.11"}, "bader_charges_e": {"Al1": 2.44, "Al6": 2.49, "C126": -0.25, "H133": -0.74, "H134": -0.03}, "gap_eV": {"r²SCAN+rVV10": 4.14, "HSE06-D3(BJ)": 4.94}, "dipole_e_Å": 0.13, "other_bonds_since_the_reactants": "Al1–C127 parted"}, {"state": "the path's end", "is": "no minimum, but the point to which the atoms were dragged", "energy_eV": 0.09, "lengths_Å": {"H134–C126": 1.1, "H133–H134": 2.64, "Al6–C126": 3.97, "H133–Al1": 1.58}, "other_bonds_since_the_reactants": "Al1–C127 parted"}, {"state": "the surface after the step", "is": "a minimum", "lengths_Å": {"H133–Al1": 1.58}, "stiff_vibrations_per_cm": [1944], "bonded_neighbours_Å": {"Al1": "H133 1.58, N23 1.91, N13 1.92, N16 1.95", "Al6": "N16 1.81, N17 1.82, N20 1.84", "H133": "Al1 1.58"}, "bader_charges_e": {"Al1": 2.43, "Al6": 2.47, "H133": -0.74}, "gap_eV": {"r²SCAN+rVV10": 3.92, "HSE06-D3(BJ)": 4.71}, "band_edges_from_the_vacuum_eV": {"r²SCAN+rVV10": {"highest_filled": -8.03, "lowest_empty": -4.11}, "HSE06-D3(BJ)": {"highest_filled": -8.53, "lowest_empty": -3.81}}, "dipole_e_Å": -0.34}, {"state": "the leaving gas", "is": "a molecule of C₂H₆", "lengths_Å": {"H134–C126": 1.09}, "bonded_neighbours_Å": {"C126": "H134 1.09, H132 1.09, H131 1.09, C127 1.52", "H134": "C126 1.09"}, "bader_charges_e": {"C126": 0.06, "H134": -0.02}, "homo_lumo_gap_eV": {"r²SCAN+rVV10": 8.37, "HSE06-D3(BJ)": 8.77}}]}, "structures": {"about": "Positions in Å of the reacting groups and the atoms that hold them, with the vacuum along +z. The slab is periodic in its plane, so two bonded atoms may be printed a cell apart. The minima and saddles are r²SCAN+rVV10's.", "the path's start": "Al1 3.58 -0.02 15.87; Al6 3.57 3.11 16.22; N13 1.79 0.00 15.47; N16 4.47 1.55 15.50; N17 1.80 3.11 15.49; N20 4.50 4.65 15.48; N23 4.49 -1.56 15.45; C126 3.66 3.38 18.17; C127 3.48 2.30 19.25; H128 3.48 2.73 20.25; H129 2.53 1.76 19.14; H130 4.31 1.59 19.22; H131 4.63 3.86 18.35; H132 2.93 4.18 18.35; H133 3.56 -0.61 17.82; H134 3.60 0.15 17.91", "the saddle": "Al1 3.58 0.04 15.97; Al6 3.57 3.03 16.14; N13 1.79 0.01 15.47; N16 4.50 1.56 15.41; N17 1.80 3.10 15.48; N20 4.47 4.62 15.52; N23 4.47 -1.53 15.50; C126 3.60 3.00 18.17; C127 3.46 2.25 19.51; H128 3.49 2.96 20.34; H129 2.52 1.70 19.56; H130 4.29 1.55 19.65; H131 4.56 3.53 18.21; H132 2.79 3.75 18.16; H133 3.50 0.48 17.68; H134 3.52 1.38 17.64", "the surface after the step": "Al1 3.57 -0.01 16.18; Al6 3.58 3.08 15.74; N13 1.79 0.00 15.48; N16 4.50 1.54 15.46; N17 1.78 3.10 15.45; N20 4.48 4.66 15.47; N23 4.48 -1.55 15.49; H133 3.59 0.10 17.75"}, "notes_on_the_results": {"doubts": ["The path's start lies 0.43 eV above the adsorbed complex. No path up to it was converged, so a higher saddle may lie there. Or a much easier way may start from that complex."]}, "run_times": ["relaxations with the learned potential PET-MAD and D3(BJ) (132 atoms): 53 s on 8 vCPUs (AMD EPYC).", "search for the step's paths with the learned potential PET-MAD and D3(BJ), 2 runs (134 atoms): 933 to 948 s each on 16 vCPUs (AMD EPYC).", "r²SCAN+rVV10 relaxation in our DFT code, with the learned potential PET-MAD choosing the steps, 12 runs (126 to 134 atoms): 55 to 273 s each on 16 vCPUs (AMD EPYC, AMD EPYC 9755, Intel Xeon).", "r²SCAN+rVV10 single point in our DFT code, with a search for lower electronic states, 20 runs (126 to 134 atoms): 78 to 263 s each on 16 vCPUs (AMD EPYC, Intel Xeon, Intel Xeon 6975P-C).", "r²SCAN+rVV10 relaxation of a molecule in our DFT code, with the learned potential PET-MAD choosing the steps, 3 runs (2 to 8 atoms): 20 to 30 s each on 8 vCPUs (AMD EPYC).", "r²SCAN+rVV10 single point of a molecule in our DFT code, with a search for lower electronic states, 3 runs (2 to 8 atoms): 21 to 32 s each on 8 vCPUs (AMD EPYC).", "r²SCAN+rVV10 search for saddles and their ends in our DFT code, with the learned potential PET-MAD choosing the steps, 2 runs (134 atoms): 930 to 1,493 s each on 16 vCPUs (AMD EPYC, Intel Xeon).", "rev-vdW-DF2 single point of a molecule in our DFT code, with a search for lower electronic states, 3 runs (2 to 8 atoms): 13 to 15 s each on 8 vCPUs (AMD EPYC, Intel Xeon).", "RPBE single point of a molecule in our DFT code, with a search for lower electronic states, 3 runs (2 to 8 atoms): 7 to 9 s each on 8 vCPUs (AMD EPYC, Intel Xeon).", "HSE06-D3(BJ) single point of a molecule in our DFT code, with a search for lower electronic states, 3 runs (2 to 8 atoms): 13 to 38 s each on 8 vCPUs (AMD EPYC).", "ωB97M-V single point of a molecule in our DFT code, with a search for lower electronic states, 3 runs (2 to 8 atoms): 52 to 58 s each on 8 vCPUs (AMD EPYC).", "rev-vdW-DF2 single point in our DFT code, with a search for lower electronic states, 2 runs (126 to 132 atoms): 64 to 73 s each on 16 vCPUs (AMD EPYC).", "RPBE single point in our DFT code, with a search for lower electronic states, 2 runs (126 to 132 atoms): 61 to 62 s each on 16 vCPUs (AMD EPYC, Intel Xeon).", "HSE06-D3(BJ) single point in our DFT code, with a search for lower electronic states (132 atoms): 580 s on 16 vCPUs (AMD EPYC).", "ωB97M-V single point in our DFT code, with a search for lower electronic states (132 atoms): 1,713 s on 16 vCPUs (AMD EPYC).", "rev-vdW-DF2 single points on 5 structures in our DFT code, with a search for lower electronic states (134 atoms): 340 s on 16 vCPUs (AMD EPYC).", "RPBE single points on 5 structures in our DFT code, with a search for lower electronic states (134 atoms): 529 s on 16 vCPUs (Intel Xeon).", "HSE06-D3(BJ) single points on 5 structures in our DFT code, with a search for lower electronic states (134 atoms): 3,999 s on 16 vCPUs (Intel Xeon).", "ωB97M-V single points on 5 structures in our DFT code, with a search for lower electronic states (134 atoms): 16,169 s on 16 vCPUs (Intel Xeon).", "r²SCAN+rVV10 force constants by finite differences in our DFT code, 11 runs (126 to 134 atoms): 539 to 1,692 s each on 16 vCPUs (AMD EPYC, Intel Xeon, Intel Xeon 6975P-C).", "r²SCAN+rVV10 force constants by finite differences in our DFT code, 3 runs (2 to 8 atoms): 34 to 247 s each on 8 vCPUs (AMD EPYC).", "rev-vdW-DF2 single points on 4 structures in our DFT code, with a search for lower electronic states (134 atoms): 740 s on 16 vCPUs (Intel Xeon).", "RPBE single points on 4 structures in our DFT code, with a search for lower electronic states (134 atoms): 641 s on 16 vCPUs (Intel Xeon).", "HSE06-D3(BJ) single points on 4 structures in our DFT code, with a search for lower electronic states (134 atoms): 76 s on one H100.", "ωB97M-V single points on 4 structures in our DFT code, with a search for lower electronic states (134 atoms): 186 s on one H100.", "search for the lowest product with the learned potential PET-MAD and D3(BJ) (134 atoms): 271 s on 16 vCPUs (AMD EPYC).", "HSE06-D3(BJ) single point in our DFT code, with a search for lower electronic states (126 atoms): 27 s on one H100.", "ωB97M-V single point in our DFT code, with a search for lower electronic states (126 atoms): 45 s on one H100."]}